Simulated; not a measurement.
{"material": "amorphous Ta₀.₇Si₀.₃O₁.₇₁N₀.₄₃ on 4H-SiC", "family": "amorphous insulators on GaN and silicon carbide", "design": {"channel": "4H-SiC", "host": "Ta", "guest": "Si", "share": 0.3, "nitrogen": 0.2}, "what": "one periodic stack of amorphous Ta₀.₇Si₀.₃O₁.₇₁N₀.₄₃ and 4H-SiC(0001), with two interfaces", "formula": "Ta21C120H24N15O60Si129", "method": "Quenched from the melt with the learned potential PET-MAD, and partly relaxed in r²SCAN with the channel's inner planes held. The barriers use this stack's line-up, HSE06 edges for the channel, and dielectric-dependent PBE0 edges for the vibrating glass. The channel is two mirrored halves, whose backs are capped with hydrogen and face each other across a gap.", "check_against_measurements": {"summary": "Barriers for holes were compared with 18 photoemission values from three groups, mostly of simple oxides on GaN. A change of insulator within one group's values was 0.63 eV off, against 1.03 eV for predicting no change, but among the metal oxides alone it was hardly better than predicting no change. Barriers for electrons failed the same check (1.6 eV off, no better than no change), and oxynitrides, the interface's own dipole and the other properties are unchecked.", "properties": {"barrier for holes": {"bar": "missed, with an error in a change of 0.63 eV, where 0.5 was allowed and predicting no change gives 1.03", "least_change_taken_as_resolved": "0.65 eV"}}, "failed": {"barrier for electrons": "an error in a change of 1.63 eV, against a bar of 0.50 and 1.60 for predicting no change"}}, "known_limit": "Against 12 measured cases on GaN and SiC, ten of this method's conduction edges were within about 0.8 eV, as often high as low. MgO's was about 3 eV too low, and that of an oxide of Al and Ti 1.5 eV too high. So a change in the barrier for electrons between insulators was no better than predicting none.", "caveats": ["By our own rule, a cell is partly crystallised if its cations' strongest Bragg peak is over half a perfect crystal's. Glassy ones have 0.15 to 0.4 of it, and some lie between.", "The hybrid's gaps of these glasses can miss those of real films by about 2 eV either way. Silica's is 9.9 eV against a measured 8.9 (Afanas'ev and Stesmans, 2000), and MgO's barriers on GaN are 2.3 eV for holes and 0.1 for electrons, against a measured 1.2 and 2.8 (Supardan and colleagues, 2019)."], "quench_ps": 13.8, "partly_crystallised": false, "strongest_bragg_peak_of_the_cations": 0.285, "barriers_ev": {"electrons": 0.056, "holes": 1.69}, "r2scan_gap_at_one_k_point_ev": 2.379, "largest_force_left_ev_angstrom": 0.047, "structure_from_learned_potential": {"lattice_angstrom": [[9.228, 5.328, 0.0], [-9.228, 5.328, 0.0], [0.0, 0.0, 45.175]], "sites_fractional": [["Si", 0.9995, 0.5009, 0.6068], ["Si", 0.1669, 0.8306, 0.6056], ["Si", 0.0018, 0.0011, 0.6065], ["Si", 0.1677, 0.3287, 0.6067], ["Si", 0.324, 0.6614, 0.6085], ["Si", 0.3295, 0.1576, 0.6047], ["Si", 0.4994, 0.5, 0.605], ["Si", 0.6646, 0.8315, 0.6063], ["Si", 0.4979, 0.9987, 0.6068], ["Si", 0.6611, 0.3344, 0.6098], ["Si", 0.8333, 0.6689, 0.6053], ["Si", 0.8322, 0.1663, 0.6081], ["C", 0.164, 0.6641, 0.5919], ["C", 0.3334, 0.9957, 0.5911], ["C", 0.1665, 0.1644, 0.5914], ["C", 0.3313, 0.4993, 0.5934], ["C", 0.4961, 0.8297, 0.5943], ["C", 0.496, 0.3305, 0.593], ["C", 0.6657, 0.6669, 0.5912], ["C", 0.8318, 0.9995, 0.5937], ["C", 0.666, 0.168, 0.5946], ["C", 0.8307, 0.4984, 0.5939], ["C", 0.0009, 0.8339, 0.5927], ["C", 0.9996, 0.3319, 0.5941], ["Si", 0.1663, 0.6661, 0.5507], ["Si", 0.3334, 0.9991, 0.5502], ["Si", 0.1667, 0.1664, 0.5504], ["Si", 0.3327, 0.5001, 0.5512], ["Si", 0.4988, 0.8323, 0.5515], ["Si", 0.4995, 0.3328, 0.551], ["Si", 0.6665, 0.6669, 0.5502], ["Si", 0.833, 0.0001, 0.5513], ["Si", 0.6667, 0.1674, 0.5518], ["Si", 0.8326, 0.4993, 0.5515], ["Si", 0.0003, 0.8336, 0.5508], ["Si", 0.9998, 0.3329, 0.5515], ["C", 0.1667, 0.5, 0.5371], ["C", 0.3333, 0.8333, 0.5371], ["C", 0.1667, 1.0, 0.5371], ["C", 0.3333, 0.3333, 0.5371], ["C", 0.5, 0.6667, 0.5371], ["C", 0.5, 0.1667, 0.5371], ["C", 0.6667, 0.5, 0.5371], ["C", 0.8333, 0.8333, 0.5371], ["C", 0.6667, 1.0, 0.5371], ["C", 0.8333, 0.3333, 0.5371], ["C", 0.0, 0.6667, 0.5371], ["C", 0.0, 0.1667, 0.5371], ["Si", 0.1667, 0.5, 0.4952], ["Si", 0.3333, 0.8333, 0.4952], ["Si", 0.1667, 1.0, 0.4952], ["Si", 0.3333, 0.3333, 0.4952], ["Si", 0.5, 0.6667, 0.4952], ["Si", 0.5, 0.1667, 0.4952], ["Si", 0.6667, 0.5, 0.4952], ["Si", 0.8333, 0.8333, 0.4952], ["Si", 0.6667, 1.0, 0.4952], ["Si", 0.8333, 0.3333, 0.4952], ["Si", 0.0, 0.6667, 0.4952], ["Si", 0.0, 0.1667, 0.4952], ["C", 0.1667, 0.6667, 0.4812], ["C", 0.3333, 0.0, 0.4812], ["C", 0.1667, 0.1667, 0.4812], ["C", 0.3333, 0.5, 0.4812], ["C", 0.5, 0.8333, 0.4812], ["C", 0.5, 0.3333, 0.4812], ["C", 0.6667, 0.6667, 0.4812], ["C", 0.8333, 0.0, 0.4812], ["C", 0.6667, 0.1667, 0.4812], ["C", 0.8333, 0.5, 0.4812], ["C", 0.0, 0.8333, 0.4812], ["C", 0.0, 0.3333, 0.4812], ["Si", 0.1667, 0.6667, 0.4394], ["Si", 0.3333, 0.0, 0.4394], ["Si", 0.1667, 0.1667, 0.4394], ["Si", 0.3333, 0.5, 0.4394], ["Si", 0.5, 0.8333, 0.4394], ["Si", 0.5, 0.3333, 0.4394], ["Si", 0.6667, 0.6667, 0.4394], ["Si", 0.8333, 0.0, 0.4394], ["Si", 0.6667, 0.1667, 0.4394], ["Si", 0.8333, 0.5, 0.4394], ["Si", 0.0, 0.8333, 0.4394], ["Si", 0.0, 0.3333, 0.4394], ["C", 1.0, 0.5, 0.4256], ["C", 0.1667, 0.8333, 0.4256], ["C", 0.0, 0.0, 0.4256], ["C", 0.1667, 0.3333, 0.4256], ["C", 0.3333, 0.6667, 0.4256], ["C", 0.3333, 0.1667, 0.4256], ["C", 0.5, 0.5, 0.4256], ["C", 0.6667, 0.8333, 0.4256], ["C", 0.5, 1.0, 0.4256], ["C", 0.6667, 0.3333, 0.4256], ["C", 0.8333, 0.6667, 0.4256], ["C", 0.8333, 0.1667, 0.4256], ["Si", 1.0, 0.5, 0.3837], ["Si", 0.1667, 0.8333, 0.3837], ["Si", 0.0, 0.0, 0.3837], ["Si", 0.1667, 0.3333, 0.3837], ["Si", 0.3333, 0.6667, 0.3837], ["Si", 0.3333, 0.1667, 0.3837], ["Si", 0.5, 0.5, 0.3837], ["Si", 0.6667, 0.8333, 0.3837], ["Si", 0.5, 1.0, 0.3837], ["Si", 0.6667, 0.3333, 0.3837], ["Si", 0.8333, 0.6667, 0.3837], ["Si", 0.8333, 0.1667, 0.3837], ["C", 0.1667, 0.6667, 0.3697], ["C", 0.3333, 0.0, 0.3697], ["C", 0.1667, 0.1667, 0.3697], ["C", 0.3333, 0.5, 0.3697], ["C", 0.5, 0.8333, 0.3697], ["C", 0.5, 0.3333, 0.3697], ["C", 0.6667, 0.6667, 0.3697], ["C", 0.8333, 0.0, 0.3697], ["C", 0.6667, 0.1667, 0.3697], ["C", 0.8333, 0.5, 0.3697], ["C", 0.0, 0.8333, 0.3697], ["C", 0.0, 0.3333, 0.3697], ["H", 0.1667, 0.6667, 0.346], ["H", 0.3333, 0.0, 0.346], ["H", 0.1667, 0.1667, 0.346], ["H", 0.3333, 0.5, 0.346], ["H", 0.5, 0.8333, 0.346], ["H", 0.5, 0.3333, 0.346], ["H", 0.6667, 0.6667, 0.346], ["H", 0.8333, 0.0, 0.346], ["H", 0.6667, 0.1667, 0.346], ["H", 0.8333, 0.5, 0.346], ["H", 0.0, 0.8333, 0.346], ["H", 0.0, 0.3333, 0.346], ["Si", 0.0061, 0.511, 0.9986], ["Si", 0.1629, 0.8385, 0.9989], ["Si", 0.0062, 0.0084, 0.9994], ["Si", 0.1697, 0.3363, 0.0003], ["Si", 0.3371, 0.6709, 0.0014], ["Si", 0.3358, 0.1708, 0.0008], ["Si", 0.5038, 0.5046, 0.0017], ["Si", 0.6713, 0.8441, 0.002], ["Si", 0.4991, 0.9984, 0.9993], ["Si", 0.6705, 0.3388, 0.0008], ["Si", 0.8314, 0.6779, 0.9984], ["Si", 0.8301, 0.1737, 0.9976], ["C", 0.1703, 0.6742, 0.0134], ["C", 0.3335, 0.0017, 0.013], ["C", 0.1693, 0.1711, 0.0147], ["C", 0.3344, 0.5025, 0.0142], ["C", 0.5014, 0.8367, 0.0154], ["C", 0.503, 0.3368, 0.0145], ["C", 0.6677, 0.6736, 0.0148], ["C", 0.84, 0.0116, 0.013], ["C", 0.6651, 0.1682, 0.0137], ["C", 0.8371, 0.5097, 0.0127], ["C", 0.9986, 0.8388, 0.0138], ["C", 0.0006, 0.3388, 0.012], ["Si", 0.167, 0.6682, 0.0554], ["Si", 0.3332, 0.9998, 0.0552], ["Si", 0.1666, 0.1669, 0.056], ["Si", 0.3334, 0.5002, 0.056], ["Si", 0.5, 0.8339, 0.0563], ["Si", 0.5005, 0.3335, 0.056], ["Si", 0.6673, 0.6679, 0.0561], ["Si", 0.8351, 0.0028, 0.0553], ["Si", 0.6663, 0.1664, 0.0555], ["Si", 0.8345, 0.5024, 0.0551], ["Si", 0.9994, 0.8341, 0.0554], ["Si", 0.9995, 0.3339, 0.0549], ["C", 0.1667, 0.5, 0.0696], ["C", 0.3333, 0.8333, 0.0696], ["C", 0.1667, 1.0, 0.0696], ["C", 0.3333, 0.3333, 0.0696], ["C", 0.5, 0.6667, 0.0696], ["C", 0.5, 0.1667, 0.0696], ["C", 0.6667, 0.5, 0.0696], ["C", 0.8333, 0.8333, 0.0696], ["C", 0.6667, 1.0, 0.0696], ["C", 0.8333, 0.3333, 0.0696], ["C", 0.0, 0.6667, 0.0696], ["C", 0.0, 0.1667, 0.0696], ["Si", 0.1667, 0.5, 0.1115], ["Si", 0.3333, 0.8333, 0.1115], ["Si", 0.1667, 1.0, 0.1115], ["Si", 0.3333, 0.3333, 0.1115], ["Si", 0.5, 0.6667, 0.1115], ["Si", 0.5, 0.1667, 0.1115], ["Si", 0.6667, 0.5, 0.1115], ["Si", 0.8333, 0.8333, 0.1115], ["Si", 0.6667, 1.0, 0.1115], ["Si", 0.8333, 0.3333, 0.1115], ["Si", 0.0, 0.6667, 0.1115], ["Si", 0.0, 0.1667, 0.1115], ["C", 0.1667, 0.6667, 0.1254], ["C", 0.3333, 0.0, 0.1254], ["C", 0.1667, 0.1667, 0.1254], ["C", 0.3333, 0.5, 0.1254], ["C", 0.5, 0.8333, 0.1254], ["C", 0.5, 0.3333, 0.1254], ["C", 0.6667, 0.6667, 0.1254], ["C", 0.8333, 0.0, 0.1254], ["C", 0.6667, 0.1667, 0.1254], ["C", 0.8333, 0.5, 0.1254], ["C", 0.0, 0.8333, 0.1254], ["C", 0.0, 0.3333, 0.1254], ["Si", 0.1667, 0.6667, 0.1672], ["Si", 0.3333, 0.0, 0.1672], ["Si", 0.1667, 0.1667, 0.1672], ["Si", 0.3333, 0.5, 0.1672], ["Si", 0.5, 0.8333, 0.1672], ["Si", 0.5, 0.3333, 0.1672], ["Si", 0.6667, 0.6667, 0.1672], ["Si", 0.8333, 0.0, 0.1672], ["Si", 0.6667, 0.1667, 0.1672], ["Si", 0.8333, 0.5, 0.1672], ["Si", 0.0, 0.8333, 0.1672], ["Si", 0.0, 0.3333, 0.1672], ["C", 1.0, 0.5, 0.181], ["C", 0.1667, 0.8333, 0.181], ["C", 0.0, 0.0, 0.181], ["C", 0.1667, 0.3333, 0.181], ["C", 0.3333, 0.6667, 0.181], ["C", 0.3333, 0.1667, 0.181], ["C", 0.5, 0.5, 0.181], ["C", 0.6667, 0.8333, 0.181], ["C", 0.5, 1.0, 0.181], ["C", 0.6667, 0.3333, 0.181], ["C", 0.8333, 0.6667, 0.181], ["C", 0.8333, 0.1667, 0.181], ["Si", 1.0, 0.5, 0.2229], ["Si", 0.1667, 0.8333, 0.2229], ["Si", 0.0, 0.0, 0.2229], ["Si", 0.1667, 0.3333, 0.2229], ["Si", 0.3333, 0.6667, 0.2229], ["Si", 0.3333, 0.1667, 0.2229], ["Si", 0.5, 0.5, 0.2229], ["Si", 0.6667, 0.8333, 0.2229], ["Si", 0.5, 1.0, 0.2229], ["Si", 0.6667, 0.3333, 0.2229], ["Si", 0.8333, 0.6667, 0.2229], ["Si", 0.8333, 0.1667, 0.2229], ["C", 0.1667, 0.6667, 0.2369], ["C", 0.3333, 0.0, 0.2369], ["C", 0.1667, 0.1667, 0.2369], ["C", 0.3333, 0.5, 0.2369], ["C", 0.5, 0.8333, 0.2369], ["C", 0.5, 0.3333, 0.2369], ["C", 0.6667, 0.6667, 0.2369], ["C", 0.8333, 0.0, 0.2369], ["C", 0.6667, 0.1667, 0.2369], ["C", 0.8333, 0.5, 0.2369], ["C", 0.0, 0.8333, 0.2369], ["C", 0.0, 0.3333, 0.2369], ["H", 0.1667, 0.6667, 0.2606], ["H", 0.3333, 0.0, 0.2606], ["H", 0.1667, 0.1667, 0.2606], ["H", 0.3333, 0.5, 0.2606], ["H", 0.5, 0.8333, 0.2606], ["H", 0.5, 0.3333, 0.2606], ["H", 0.6667, 0.6667, 0.2606], ["H", 0.8333, 0.0, 0.2606], ["H", 0.6667, 0.1667, 0.2606], ["H", 0.8333, 0.5, 0.2606], ["H", 0.0, 0.8333, 0.2606], ["H", 0.0, 0.3333, 0.2606], ["N", 0.5537, 0.5571, 0.8135], ["O", 0.6541, 0.4934, 0.9189], ["Si", 0.4314, 0.0625, 0.7398], ["Ta", 0.8057, 0.7616, 0.7714], ["O", 0.429, 0.7002, 0.7385], ["Ta", 0.3793, 0.5626, 0.8201], ["O", 0.1811, 0.3264, 0.9642], ["O", 0.168, 0.9105, 0.8338], ["N", 0.8601, 0.4202, 0.7538], ["O", 0.4203, 0.402, 0.7321], ["O", 0.6539, 0.6117, 0.6875], ["O", 0.9484, 0.8554, 0.7422], ["O", 0.38, 0.7221, 0.7985], ["N", 0.6382, 0.3446, 0.6469], ["Ta", 0.0936, 0.8413, 0.7198], ["O", 0.0252, 0.5294, 0.963], ["O", 0.6653, 0.8144, 0.6434], ["N", 0.9474, 0.3791, 0.6952], ["O", 0.7101, 0.8703, 0.7757], ["O", 0.4523, 0.0801, 0.7035], ["Ta", 0.7085, 0.5263, 0.8293], ["Si", 0.6476, 0.6059, 0.9423], ["O", 0.0526, 0.1875, 0.9121], ["Ta", 0.5142, 0.4241, 0.7709], ["Ta", 0.0672, 0.712, 0.8262], ["O", 0.6143, 0.2046, 0.9169], ["N", 0.5235, 0.2318, 0.7573], ["O", 0.3649, 0.3049, 0.9117], ["Si", 0.0167, 0.493, 0.7748], ["N", 0.091, 0.6738, 0.7852], ["Ta", 0.5068, 0.8124, 0.942], ["O", 0.3285, 0.1742, 0.9651], ["O", 0.2932, 0.645, 0.6443], ["O", 0.1846, 0.6482, 0.8427], ["O", 0.8197, 0.6835, 0.6412], ["Ta", 0.1771, 0.1595, 0.6682], ["Ta", 0.6899, 0.0159, 0.757], ["O", 0.4122, 0.6348, 0.8587], ["O", 0.8095, 0.1857, 0.9611], ["O", 0.3523, 0.6742, 0.9648], ["Ta", 0.3143, 0.505, 0.7342], ["O", 0.1072, 0.0834, 0.8637], ["Si", 0.0224, 0.5411, 0.9267], ["Si", 0.8768, 0.4653, 0.7163], ["O", 0.2363, 0.501, 0.6957], ["N", 0.2545, 0.9154, 0.7474], ["Ta", 0.3294, 0.9666, 0.6696], ["O", 0.2723, 0.7919, 0.6909], ["Ta", 0.2972, 0.7506, 0.7639], ["O", 0.7568, 0.0772, 0.7177], ["O", 0.4613, 0.8427, 0.9039], ["O", 0.9894, 0.6741, 0.9177], ["Ta", 0.203, 0.1999, 0.9375], ["Ta", 0.0155, 0.2506, 0.826], ["Ta", 0.2305, 0.006, 0.873], ["O", 0.8985, 0.5902, 0.8483], ["Ta", 0.5745, 0.4, 0.6795], ["N", 0.1644, 0.5304, 0.7539], ["Si", 0.6726, 0.6734, 0.6545], ["O", 0.5815, 0.6934, 0.9251], ["O", 0.1316, 0.8353, 0.9633], ["O", 0.0432, 0.1735, 0.6954], ["O", 0.3102, 0.1202, 0.6405], ["O", 0.1759, 0.3102, 0.6425], ["O", 0.3432, 0.4524, 0.7781], ["O", 0.4971, 0.9721, 0.9634], ["N", 0.4972, 0.9537, 0.7545], ["O", 0.8652, 0.7209, 0.8073], ["O", 0.0272, 0.0174, 0.9625], ["Si", 0.9787, 0.0711, 0.8855], ["O", 0.2277, 0.8362, 0.8838], ["O", 0.6851, 0.3421, 0.965], ["O", 0.9082, 0.9112, 0.9027], ["N", 0.164, 0.9853, 0.6901], ["O", 0.5204, 0.5071, 0.966], ["O", 0.1787, 0.829, 0.6415], ["O", 0.6118, 0.4169, 0.8632], ["O", 0.833, 0.1632, 0.6451], ["O", 0.9088, 0.138, 0.8614], ["O", 0.7075, 0.4016, 0.7077], ["O", 0.9838, 0.3907, 0.8047], ["Ta", 0.2924, 0.6974, 0.8816], ["Ta", 0.9926, 0.8364, 0.9347], ["N", 0.0085, 0.6384, 0.7065], ["O", 0.1777, 0.0143, 0.9155], ["O", 0.7345, 0.173, 0.7818], ["N", 0.6725, 0.3918, 0.8001], ["Ta", 0.8825, 0.1898, 0.6859], ["Si", 0.7492, 0.2741, 0.9409], ["Si", 0.6969, 0.3009, 0.772], ["O", 0.4193, 0.1481, 0.8714], ["O", 0.8772, 0.3874, 0.9194], ["O", 0.2155, 0.376, 0.8316], ["N", 0.1689, 0.5643, 0.9081], ["Ta", 0.1415, 0.5888, 0.6758], ["O", 0.5244, 0.5256, 0.6414], ["O", 0.0097, 0.5118, 0.643], ["O", 0.4831, 0.996, 0.6431], ["Ta", 0.5401, 0.3167, 0.8987], ["O", 0.9886, 0.1247, 0.7987], ["O", 0.0195, 0.02, 0.6422], ["N", 0.6763, 0.5871, 0.7552], ["N", 0.8166, 0.7022, 0.96], ["O", 0.6755, 0.8679, 0.9665], ["O", 0.3678, 0.2896, 0.6823]]}, "structure_after_r2scan": {"lattice_angstrom": [[9.228, 5.328, 0.0], [-9.228, 5.328, 0.0], [0.0, 0.0, 45.175]], "sites_fractional": [["Si", 0.9996, 0.4991, 0.6068], ["Si", 0.167, 0.8293, 0.6055], ["Si", 0.0017, 0.999, 0.6064], ["Si", 0.1681, 0.3269, 0.6069], ["Si", 0.3245, 0.66, 0.6084], ["Si", 0.3296, 0.1561, 0.6046], ["Si", 0.4993, 0.4985, 0.605], ["Si", 0.6649, 0.8301, 0.6065], ["Si", 0.4983, 0.9975, 0.6065], ["Si", 0.6611, 0.333, 0.61], ["Si", 0.8336, 0.6676, 0.6053], ["Si", 0.8324, 0.1642, 0.6081], ["C", 0.1641, 0.6627, 0.5919], ["C", 0.3338, 0.9947, 0.591], ["C", 0.1665, 0.1629, 0.5915], ["C", 0.3315, 0.4978, 0.5935], ["C", 0.4966, 0.8286, 0.5944], ["C", 0.496, 0.3292, 0.5932], ["C", 0.6657, 0.6655, 0.5913], ["C", 0.832, 0.9979, 0.5937], ["C", 0.6665, 0.167, 0.5947], ["C", 0.8309, 0.4973, 0.5941], ["C", 0.0009, 0.8325, 0.5926], ["C", 0.9999, 0.3304, 0.5942], ["Si", 0.1663, 0.6659, 0.5508], ["Si", 0.3334, 0.9989, 0.5502], ["Si", 0.1667, 0.1661, 0.5504], ["Si", 0.3327, 0.4997, 0.5512], ["Si", 0.4989, 0.832, 0.5516], ["Si", 0.4994, 0.3325, 0.5511], ["Si", 0.6665, 0.6667, 0.5503], ["Si", 0.833, 0.9997, 0.5513], ["Si", 0.6668, 0.1673, 0.5519], ["Si", 0.8325, 0.499, 0.5516], ["Si", 0.0004, 0.8333, 0.5508], ["Si", 0.9999, 0.3326, 0.5516], ["C", 0.1667, 0.5, 0.5371], ["C", 0.3333, 0.8333, 0.5371], ["C", 0.1667, 1.0, 0.5371], ["C", 0.3333, 0.3333, 0.5371], ["C", 0.5, 0.6667, 0.5371], ["C", 0.5, 0.1667, 0.5371], ["C", 0.6667, 0.5, 0.5371], ["C", 0.8333, 0.8333, 0.5371], ["C", 0.6667, 1.0, 0.5371], ["C", 0.8333, 0.3333, 0.5371], ["C", 0.0, 0.6667, 0.5371], ["C", 0.0, 0.1667, 0.5371], ["Si", 0.1667, 0.5, 0.4952], ["Si", 0.3333, 0.8333, 0.4952], ["Si", 0.1667, 1.0, 0.4952], ["Si", 0.3333, 0.3333, 0.4952], ["Si", 0.5, 0.6667, 0.4952], ["Si", 0.5, 0.1667, 0.4952], ["Si", 0.6667, 0.5, 0.4952], ["Si", 0.8333, 0.8333, 0.4952], ["Si", 0.6667, 1.0, 0.4952], ["Si", 0.8333, 0.3333, 0.4952], ["Si", 0.0, 0.6667, 0.4952], ["Si", 0.0, 0.1667, 0.4952], ["C", 0.1667, 0.6667, 0.4812], ["C", 0.3333, 0.0, 0.4812], ["C", 0.1667, 0.1667, 0.4812], ["C", 0.3333, 0.5, 0.4812], ["C", 0.5, 0.8333, 0.4812], ["C", 0.5, 0.3333, 0.4812], ["C", 0.6667, 0.6667, 0.4812], ["C", 0.8333, 0.0, 0.4812], ["C", 0.6667, 0.1667, 0.4812], ["C", 0.8333, 0.5, 0.4812], ["C", 0.0, 0.8333, 0.4812], ["C", 0.0, 0.3333, 0.4812], ["Si", 0.1667, 0.6667, 0.4394], ["Si", 0.3333, 0.0, 0.4394], ["Si", 0.1667, 0.1667, 0.4394], ["Si", 0.3333, 0.5, 0.4394], ["Si", 0.5, 0.8333, 0.4394], ["Si", 0.5, 0.3333, 0.4394], ["Si", 0.6667, 0.6667, 0.4394], ["Si", 0.8333, 0.0, 0.4394], ["Si", 0.6667, 0.1667, 0.4394], ["Si", 0.8333, 0.5, 0.4394], ["Si", 0.0, 0.8333, 0.4394], ["Si", 0.0, 0.3333, 0.4394], ["C", 1.0, 0.5, 0.4256], ["C", 0.1667, 0.8333, 0.4256], ["C", 0.0, 0.0, 0.4256], ["C", 0.1667, 0.3333, 0.4256], ["C", 0.3333, 0.6667, 0.4256], ["C", 0.3333, 0.1667, 0.4256], ["C", 0.5, 0.5, 0.4256], ["C", 0.6667, 0.8333, 0.4256], ["C", 0.5, 1.0, 0.4256], ["C", 0.6667, 0.3333, 0.4256], ["C", 0.8333, 0.6667, 0.4256], ["C", 0.8333, 0.1667, 0.4256], ["Si", 1.0, 0.5, 0.3837], ["Si", 0.1667, 0.8333, 0.3837], ["Si", 0.0, 0.0, 0.3837], ["Si", 0.1667, 0.3333, 0.3837], ["Si", 0.3333, 0.6667, 0.3837], ["Si", 0.3333, 0.1667, 0.3837], ["Si", 0.5, 0.5, 0.3837], ["Si", 0.6667, 0.8333, 0.3837], ["Si", 0.5, 1.0, 0.3837], ["Si", 0.6667, 0.3333, 0.3837], ["Si", 0.8333, 0.6667, 0.3837], ["Si", 0.8333, 0.1667, 0.3837], ["C", 0.1667, 0.6667, 0.3697], ["C", 0.3333, 0.0, 0.3697], ["C", 0.1667, 0.1667, 0.3697], ["C", 0.3333, 0.5, 0.3697], ["C", 0.5, 0.8333, 0.3697], ["C", 0.5, 0.3333, 0.3697], ["C", 0.6667, 0.6667, 0.3697], ["C", 0.8333, 0.0, 0.3697], ["C", 0.6667, 0.1667, 0.3697], ["C", 0.8333, 0.5, 0.3697], ["C", 0.0, 0.8333, 0.3697], ["C", 0.0, 0.3333, 0.3697], ["H", 0.1667, 0.6667, 0.346], ["H", 0.3333, 0.0, 0.346], ["H", 0.1667, 0.1667, 0.346], ["H", 0.3333, 0.5, 0.346], ["H", 0.5, 0.8333, 0.346], ["H", 0.5, 0.3333, 0.346], ["H", 0.6667, 0.6667, 0.346], ["H", 0.8333, 0.0, 0.346], ["H", 0.6667, 0.1667, 0.346], ["H", 0.8333, 0.5, 0.346], ["H", 0.0, 0.8333, 0.346], ["H", 0.0, 0.3333, 0.346], ["Si", 0.0053, 0.5072, 0.9988], ["Si", 0.1621, 0.8351, 0.9992], ["Si", 0.0048, 0.0046, 0.9993], ["Si", 0.1684, 0.3331, 0.0001], ["Si", 0.3361, 0.6678, 0.0014], ["Si", 0.335, 0.1679, 0.0007], ["Si", 0.5028, 0.5014, 0.0016], ["Si", 0.6698, 0.8406, 0.0018], ["Si", 0.498, 0.9955, 0.9993], ["Si", 0.6699, 0.3358, 0.0009], ["Si", 0.8296, 0.6733, 0.9985], ["Si", 0.8293, 0.1705, 0.998], ["C", 0.1695, 0.6712, 0.0133], ["C", 0.3326, 0.9992, 0.0129], ["C", 0.1683, 0.1683, 0.0145], ["C", 0.3335, 0.4995, 0.0139], ["C", 0.5005, 0.8341, 0.0154], ["C", 0.5023, 0.3342, 0.0143], ["C", 0.6665, 0.6708, 0.0147], ["C", 0.8388, 0.0082, 0.0128], ["C", 0.6641, 0.1656, 0.0137], ["C", 0.8366, 0.5065, 0.0127], ["C", 0.9975, 0.8356, 0.0137], ["C", 0.0001, 0.3359, 0.012], ["Si", 0.1671, 0.6677, 0.0555], ["Si", 0.3332, 0.9994, 0.0552], ["Si", 0.1665, 0.1665, 0.0559], ["Si", 0.3332, 0.4996, 0.0558], ["Si", 0.4998, 0.8334, 0.0563], ["Si", 0.5003, 0.333, 0.0559], ["Si", 0.6669, 0.6674, 0.056], ["Si", 0.835, 0.0022, 0.0553], ["Si", 0.6659, 0.1658, 0.0555], ["Si", 0.8343, 0.5019, 0.0551], ["Si", 0.999, 0.8334, 0.0555], ["Si", 0.9995, 0.3333, 0.0549], ["C", 0.1667, 0.5, 0.0696], ["C", 0.3333, 0.8333, 0.0696], ["C", 0.1667, 1.0, 0.0696], ["C", 0.3333, 0.3333, 0.0696], ["C", 0.5, 0.6667, 0.0696], ["C", 0.5, 0.1667, 0.0696], ["C", 0.6667, 0.5, 0.0696], ["C", 0.8333, 0.8333, 0.0696], ["C", 0.6667, 1.0, 0.0696], ["C", 0.8333, 0.3333, 0.0696], ["C", 0.0, 0.6667, 0.0696], ["C", 0.0, 0.1667, 0.0696], ["Si", 0.1667, 0.5, 0.1115], ["Si", 0.3333, 0.8333, 0.1115], ["Si", 0.1667, 1.0, 0.1115], ["Si", 0.3333, 0.3333, 0.1115], ["Si", 0.5, 0.6667, 0.1115], ["Si", 0.5, 0.1667, 0.1115], ["Si", 0.6667, 0.5, 0.1115], ["Si", 0.8333, 0.8333, 0.1115], ["Si", 0.6667, 1.0, 0.1115], ["Si", 0.8333, 0.3333, 0.1115], ["Si", 0.0, 0.6667, 0.1115], ["Si", 0.0, 0.1667, 0.1115], ["C", 0.1667, 0.6667, 0.1254], ["C", 0.3333, 0.0, 0.1254], ["C", 0.1667, 0.1667, 0.1254], ["C", 0.3333, 0.5, 0.1254], ["C", 0.5, 0.8333, 0.1254], ["C", 0.5, 0.3333, 0.1254], ["C", 0.6667, 0.6667, 0.1254], ["C", 0.8333, 0.0, 0.1254], ["C", 0.6667, 0.1667, 0.1254], ["C", 0.8333, 0.5, 0.1254], ["C", 0.0, 0.8333, 0.1254], ["C", 0.0, 0.3333, 0.1254], ["Si", 0.1667, 0.6667, 0.1672], ["Si", 0.3333, 0.0, 0.1672], ["Si", 0.1667, 0.1667, 0.1672], ["Si", 0.3333, 0.5, 0.1672], ["Si", 0.5, 0.8333, 0.1672], ["Si", 0.5, 0.3333, 0.1672], ["Si", 0.6667, 0.6667, 0.1672], ["Si", 0.8333, 0.0, 0.1672], ["Si", 0.6667, 0.1667, 0.1672], ["Si", 0.8333, 0.5, 0.1672], ["Si", 0.0, 0.8333, 0.1672], ["Si", 0.0, 0.3333, 0.1672], ["C", 1.0, 0.5, 0.181], ["C", 0.1667, 0.8333, 0.181], ["C", 0.0, 0.0, 0.181], ["C", 0.1667, 0.3333, 0.181], ["C", 0.3333, 0.6667, 0.181], ["C", 0.3333, 0.1667, 0.181], ["C", 0.5, 0.5, 0.181], ["C", 0.6667, 0.8333, 0.181], ["C", 0.5, 1.0, 0.181], ["C", 0.6667, 0.3333, 0.181], ["C", 0.8333, 0.6667, 0.181], ["C", 0.8333, 0.1667, 0.181], ["Si", 1.0, 0.5, 0.2229], ["Si", 0.1667, 0.8333, 0.2229], ["Si", 0.0, 0.0, 0.2229], ["Si", 0.1667, 0.3333, 0.2229], ["Si", 0.3333, 0.6667, 0.2229], ["Si", 0.3333, 0.1667, 0.2229], ["Si", 0.5, 0.5, 0.2229], ["Si", 0.6667, 0.8333, 0.2229], ["Si", 0.5, 1.0, 0.2229], ["Si", 0.6667, 0.3333, 0.2229], ["Si", 0.8333, 0.6667, 0.2229], ["Si", 0.8333, 0.1667, 0.2229], ["C", 0.1667, 0.6667, 0.2369], ["C", 0.3333, 0.0, 0.2369], ["C", 0.1667, 0.1667, 0.2369], ["C", 0.3333, 0.5, 0.2369], ["C", 0.5, 0.8333, 0.2369], ["C", 0.5, 0.3333, 0.2369], ["C", 0.6667, 0.6667, 0.2369], ["C", 0.8333, 0.0, 0.2369], ["C", 0.6667, 0.1667, 0.2369], ["C", 0.8333, 0.5, 0.2369], ["C", 0.0, 0.8333, 0.2369], ["C", 0.0, 0.3333, 0.2369], ["H", 0.1667, 0.6667, 0.2606], ["H", 0.3333, 0.0, 0.2606], ["H", 0.1667, 0.1667, 0.2606], ["H", 0.3333, 0.5, 0.2606], ["H", 0.5, 0.8333, 0.2606], ["H", 0.5, 0.3333, 0.2606], ["H", 0.6667, 0.6667, 0.2606], ["H", 0.8333, 0.0, 0.2606], ["H", 0.6667, 0.1667, 0.2606], ["H", 0.8333, 0.5, 0.2606], ["H", 0.0, 0.8333, 0.2606], ["H", 0.0, 0.3333, 0.2606], ["N", 0.5598, 0.5421, 0.8137], ["O", 0.6493, 0.4851, 0.9185], ["Si", 0.4334, 0.0455, 0.7403], ["Ta", 0.8157, 0.7523, 0.7717], ["O", 0.4298, 0.6842, 0.7375], ["Ta", 0.3814, 0.5411, 0.8198], ["O", 0.1773, 0.3194, 0.9637], ["O", 0.1707, 0.896, 0.8333], ["N", 0.8641, 0.4012, 0.7538], ["O", 0.4377, 0.3992, 0.7312], ["O", 0.6563, 0.6108, 0.6876], ["O", 0.9572, 0.8424, 0.7422], ["O", 0.3828, 0.7024, 0.798], ["N", 0.6381, 0.3427, 0.6474], ["Ta", 0.1013, 0.8302, 0.7192], ["O", 0.0248, 0.5223, 0.9631], ["O", 0.6653, 0.8118, 0.6435], ["N", 0.948, 0.3697, 0.6947], ["O", 0.711, 0.8525, 0.775], ["O", 0.4539, 0.0654, 0.7041], ["Ta", 0.7135, 0.5087, 0.8298], ["Si", 0.6445, 0.5988, 0.942], ["O", 0.0497, 0.1735, 0.9109], ["Ta", 0.524, 0.4132, 0.7708], ["Ta", 0.0674, 0.698, 0.8257], ["O", 0.6128, 0.1961, 0.9176], ["N", 0.5279, 0.2147, 0.7578], ["O", 0.3607, 0.2944, 0.9115], ["Si", 0.0206, 0.4699, 0.775], ["N", 0.0942, 0.6511, 0.7853], ["Ta", 0.5046, 0.8072, 0.9421], ["O", 0.3271, 0.1682, 0.9648], ["O", 0.2946, 0.6429, 0.6443], ["O", 0.1835, 0.6338, 0.8429], ["O", 0.8196, 0.6811, 0.6412], ["Ta", 0.1764, 0.1539, 0.6682], ["Ta", 0.6916, 0.9987, 0.7568], ["O", 0.4078, 0.6142, 0.8581], ["O", 0.8089, 0.1807, 0.9613], ["O", 0.3511, 0.6688, 0.9648], ["Ta", 0.318, 0.4896, 0.733], ["O", 0.1022, 0.067, 0.8624], ["Si", 0.0222, 0.5317, 0.927], ["Si", 0.8782, 0.453, 0.7167], ["O", 0.2388, 0.493, 0.6951], ["N", 0.2574, 0.8984, 0.7479], ["Ta", 0.3311, 0.9634, 0.6692], ["O", 0.2675, 0.7858, 0.6906], ["Ta", 0.2983, 0.7302, 0.7639], ["O", 0.7561, 0.0667, 0.7176], ["O", 0.4602, 0.832, 0.9032], ["O", 0.989, 0.6642, 0.9178], ["Ta", 0.1985, 0.1914, 0.9377], ["Ta", 0.0207, 0.2227, 0.8257], ["Ta", 0.2279, 0.991, 0.8733], ["O", 0.9013, 0.5726, 0.8485], ["Ta", 0.5767, 0.3986, 0.6802], ["N", 0.1677, 0.5074, 0.754], ["Si", 0.6726, 0.6706, 0.6545], ["O", 0.5794, 0.6871, 0.9249], ["O", 0.1302, 0.829, 0.9635], ["O", 0.0433, 0.167, 0.6957], ["O", 0.3099, 0.1164, 0.6405], ["O", 0.1767, 0.3062, 0.6426], ["O", 0.3521, 0.4371, 0.7773], ["O", 0.4949, 0.9667, 0.9633], ["N", 0.4977, 0.9348, 0.7546], ["O", 0.8719, 0.7065, 0.8078], ["O", 0.0265, 0.0109, 0.9622], ["Si", 0.9747, 0.054, 0.8848], ["O", 0.2257, 0.8211, 0.8834], ["O", 0.6864, 0.3394, 0.9649], ["O", 0.9052, 0.8953, 0.9022], ["N", 0.1679, 0.9822, 0.6907], ["O", 0.5188, 0.5013, 0.9659], ["O", 0.1793, 0.8273, 0.6414], ["O", 0.6141, 0.3963, 0.863], ["O", 0.8326, 0.157, 0.6449], ["O", 0.9019, 0.116, 0.8604], ["O", 0.7105, 0.3964, 0.708], ["O", 0.9908, 0.3646, 0.8043], ["Ta", 0.2923, 0.6828, 0.8814], ["Ta", 0.9913, 0.8256, 0.935], ["N", 0.0117, 0.6252, 0.707], ["O", 0.175, 0.0031, 0.9151], ["O", 0.7355, 0.1536, 0.782], ["N", 0.6797, 0.378, 0.7999], ["Ta", 0.8805, 0.1792, 0.6858], ["Si", 0.7489, 0.2688, 0.9413], ["Si", 0.701, 0.2834, 0.7722], ["O", 0.4157, 0.1333, 0.8722], ["O", 0.8762, 0.3794, 0.9193], ["O", 0.2224, 0.3509, 0.8304], ["N", 0.1698, 0.5548, 0.9086], ["Ta", 0.1418, 0.5802, 0.6754], ["O", 0.5247, 0.5232, 0.6416], ["O", 0.0093, 0.5073, 0.643], ["O", 0.4847, 0.9948, 0.6429], ["Ta", 0.5368, 0.3051, 0.8992], ["O", 0.9905, 0.0958, 0.7982], ["O", 0.0194, 0.0156, 0.6423], ["N", 0.6884, 0.5776, 0.7557], ["N", 0.8137, 0.6953, 0.9598], ["O", 0.6734, 0.8624, 0.9662], ["O", 0.3685, 0.2842, 0.6821]]}, "definitions": "The barrier for holes is the channel's valence edge less the insulator's, and that for electrons is the insulator's conduction edge less the channel's. By our own rule, the glass's valence edge passes over one filled level for every 20 anions, which in oxides usually puts it 0.2 to 0.7 eV under the highest, and with nitrogen can put it further. Its conduction edge passes over up to as many empty levels that are spread over fewer than ten atoms.", "run_times": ["r²SCAN and HSE06 on the channel's crystal (8 atoms): 8 s on 16 vCPUs (Intel Xeon).", "melt, quench and vibrations of the glass with PET-MAD, 6 runs (104 atoms): 2,052 to 2,814 s each on 4 vCPUs (AMD EPYC).", "r²SCAN relaxation of the glass in the DFT code, 6 runs (104 atoms): 312 to 762 s each on 16 vCPUs (Intel Xeon).", "levels of the glass in the DFT code, once with HSE06 and twice with dielectric-dependent PBE0, 6 runs (104 atoms): 174 to 1,198 s each on 16 vCPUs (AMD EPYC, Intel Xeon).", "melt and quench of the insulator on the channel with PET-MAD, 10 runs (273 atoms): 737 to 3,133 s each on 16 vCPUs (AMD EPYC, Intel Xeon).", "r²SCAN relaxation of the stack in the DFT code, 10 runs (369 atoms): 167 to 811 s each on 16 vCPUs (Intel Xeon)."]}